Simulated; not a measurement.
{"formula": "CsPaUO6", "space_group": "Imma", "property": "orbital make-up of the electronic states", "method": {"name": "r²SCAN, with Löwdin's projections of the states", "program": "our DFT code", "known_error": "In our tests on 61 crystals, our DFT code and VASP agreed within 0.05 eV on a centre and 1 point on a share nine times in ten, but another choice of orbitals often changes a share by 10 to 60% of itself, and typically moves a centre by 0.1 eV, or by 0.3 for an early metal's d and 0.7 for a metal's p."}, "notes": ["Our DFT code projects the states on free atoms' orbitals, made orthogonal by Löwdin's method, and our own script averages over energy, so counts and shares are approximate.", "A shell's centre is the mean energy of the middle 80% of its filled states, over all its element's atoms, and its marks are the means around their 10% and 90% points. Its count includes its share of the bonds, so a formally empty shell has one too.", "What a shell has below the lowest energy that is counted, as in the 2s bands of N, O and F, is left out, so its count can be short.", "Energies are from the valence-band top, and states are counted down to −12 eV, or −17 for Cs 5p. A shell may have gaps between its marks, so its centre is a mean and needn't be a level. Weight in a distant band can pull a mark far out, and the centre too.", "In reality the 5f states of Pa and U are much changed by spin–orbit coupling and by correlation, which are left out, so their figures are only a rough guide.", "The shares of the highest filled and the lowest empty state are means over any states that are degenerate with them. Those within 0.3 eV can differ, since a flatter band nearby can outweigh that state.", "The rest of the states lies in shells that aren't named, such as most elements' outer s, or in no orbital, as between the atoms. Most metals' empty p shells aren't projected on, so their neighbours' counts and shares take in part of that weight.", "The empty d shell of Cs isn't projected on, so the other atoms' shares take in part of that weight.", "The d shells of Pa and U are wide enough to take in part of the neighbours' states, so their weight in the filled states can be too high.", "These states are calculated without spin–orbit coupling, which would split Cs 5p.", "The remaining notes are on the crystal's structure and ground state.", "Few compounds of Pa have been made, so a missing competing phase is likelier than usual.", "Where empty 5f levels set the gap, that in r²SCAN can be far narrower than a hybrid functional's, and we haven't tested it against measurement.", "With spin–orbit coupling a gap in r²SCAN is usually too narrow, so it needn't be nearer the real one than the gap without."], "structure": {"cell": {"a": 7.961, "b": 8.008, "c": 11.267}, "sites": [["Cs", "4e", 0, 0.25, 0.6259], ["Pa", "4c", 0.25, 0.25, 0.25], ["U", "4a", 0, 0, 0], ["O", "4e", 0, 0.25, 0.319], ["O", "4e", 0, 0.25, 0.9403], ["O", "16j", 0.184, 0.0539, 0.1228]], "relaxed_in": "r²SCAN", "starting_structure": "a calculated one from the Alexandria database"}, "values": {"filled_shells": {"Cs 5p": {"electrons_per_atom": 6.0, "centre_eV": -6.81, "lower_mark_eV": -6.9, "upper_mark_eV": -6.7}, "Pa 6d": {"electrons_per_atom": 1.5, "centre_eV": -2.78, "lower_mark_eV": -3.8, "upper_mark_eV": -1.4}, "Pa 5f": {"electrons_per_atom": 1.5, "centre_eV": -1.53, "lower_mark_eV": -2.7, "upper_mark_eV": -0.3}, "U 6d": {"electrons_per_atom": 1.7, "centre_eV": -2.99, "lower_mark_eV": -3.8, "upper_mark_eV": -1.8}, "U 5f": {"electrons_per_atom": 2.4, "centre_eV": -1.73, "lower_mark_eV": -2.7, "upper_mark_eV": -0.4}, "O 2p": {"electrons_per_atom": 4.6, "centre_eV": -1.82, "lower_mark_eV": -3.4, "upper_mark_eV": -0.3}}, "shares_within_0.3_eV_of_the_valence_band_top_percent": {"O 2p": 83, "U 5f": 5, "Pa 5f": 4, "the rest": 7}, "shares_within_0.3_eV_of_the_conduction_band_bottom_percent": {"U 5f": 99}, "shares_of_the_highest_filled_state_percent": {"O 2p": 73, "Pa 5f": 11, "U 5f": 7, "the rest": 9}, "shares_of_the_lowest_empty_state_percent": {"U 5f": 98, "Pa 5f": 2}}, "ground_state": {"method": "r²SCAN", "program": "our DFT code", "energy_above_hull_meV_per_atom": 7, "magnetic_order": "none"}, "notes_on_the_results": {"notes": ["The highest energy at which Cs 5p holds most of the states is −6.69 eV, and the next band begins 2.50 eV above that."]}, "run_times": {"this_property": ["Our DFT code, r²SCAN single point with density of states (18 atoms, 4×4×4 k-mesh, 9×9×9 k-mesh for the density of states): 30 s on 16 vCPUs (AMD EPYC)."]}}